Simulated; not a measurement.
{"material": "Hf0.5Zr0.5O2 with Pb on 6.25% of the cation sites and compensating vacancies on 3.12% of the O sites, stress-free", "wanted": "its permittivity, stiffness and piezoelectric constants", "series": ["Hf0.5Zr0.5O2 with 2 X on cation sites and 2 anion vacancies, in a cell of 32 formula units, stress-free: the element X changes", "Hf0.5Zr0.5O2 with n Pb on cation sites and n anion vacancies, in a cell of 32 formula units, stress-free: the number n changes", "Fluorite oxides with 2 Pb on cation sites and 2 anion vacancies, in a cell of 32 formula units, stress-free: the host changes"], "method": "Plane-wave PAW DFT in our DFT code, at 0 K, in a neutral periodic cell of 32 formula units, Hf15Zr15Pb2O62, with a smooth cutoff centred at 570 eV (510 in HSE06). Structures were searched with the learned potential PET-MAD, and relaxed on the forces of r²SCAN+rVV10. The cations are in one fixed quasi-random arrangement. Vacancies and guest anions are on the lowest sites that a search of each stress-free phase found. The search for the tetragonal phase leans against forms in which Hf and Zr lose their eighth bond, so such a form can lie lower. The cell's edges are relaxed and its angles held, but for the monoclinic one. Values in r²SCAN, PBEsol, LDA and HSE06 are each relaxed again in that functional, on its own lattice. Gaps are between the last filled and the first empty level on four k-points that include Γ, after a search for lower electronic states. Optical permittivities and Born charges are by perturbation theory, on k-points that our DFT code refines. The ions' harmonic response, the stiffness and the Berry phases are by finite differences on the k-point (¼, ¼, ¼), and in HSE06 on those four points.", "definitions": "Permittivities are relative and at fixed strain, stiffnesses are at fixed field, and piezoelectric constants are the proper ones. All are those of one domain, with no part from moving walls, hopping defects or a change of phase. Axes 1, 2 and 3 are x, y and z, which lie along or near each cell's a, b and c. In the polar phase a is the long axis, and c points along the polarisation as counted from the fluorite structure. The tetragonal phase has a cell like the fluorite's, and its fourfold axis is that of its largest shift, which is usually a. d33f is along c, with the plane across it clamped. A mean is a third of the trace. The effective polar frequency is that at which one vibration with all the Born charges' strength would give the ions' part of the permittivity. The shifts are means along axis 3, for a field or a strain along it, and linearity is tested only there. Coordinations are Hoppe's effective ones.", "known_errors": ["Mean errors of r²SCAN+rVV10 against measurements at room temperature, with marks that were set beforehand: monoclinic and polar fluorites' static permittivity, 17% on 4 values (mark 25%); bulk yttria-stabilised zirconia's static permittivity, 21% on 4 values (mark 20%) and 44% on 1 change with doping, which misses; doped tetragonal and cubic films' static permittivity, 41% on 6 values (mark 25%), which misses; yttria-stabilised zirconia's optical permittivity, 9% on 1 value (mark 10%).", "For HfO2 and its alloys alone, the sizes were off by these amounts: static permittivity −31 to +145% (8 values).", "For ZrO2 and its alloys alone, the sizes were off by these amounts: static permittivity −11 to +27% (6 values); optical permittivity +9% (1 value).", "Laboratories differ by up to about half on these permittivities. Stiffnesses, piezoelectric constants, strained films and uncompensated vacancies weren't checked against measurements.", "Against denser k-meshes, in one or two doped cells, the semilocal permittivities, stiffnesses and e33 moved by 0.2% at most, and the shears' e by under 2%, but the one k-point splits tetragonal HfO2's two equal principal values by up to 6%.", "In 16 polar cells VASP, along our DFT code's patterns of shifts, differed on average by 2.9% in the ions' part of ε33, 3.7% in e33 and 0.6% in C33.", "In 3 doped hafnias, the standard deviation between two or three quasi-random arrangements was 0 to 2% in the monoclinic phase's mean static permittivity, 1 to 5% in the polar one's, 18 to 39% in the tetragonal one's and 7 to 43% in e33.", "In 5 doped zirconias, the standard deviation between two or three quasi-random arrangements was 0 to 1% in the monoclinic phase's mean static permittivity, 1 to 10% in the polar one's, 2 to 7% in the tetragonal one's and 3 to 32% in e33."], "doubts": ["Some of these results are doubtful; see the notes after them."], "phases": {"polar orthorhombic (Pca2₁)": {"mean_static_permittivity": {"r²SCAN+rVV10": 23.8, "r²SCAN": 24.6, "PBEsol": 25.2, "LDA": 23.8, "HSE06": 23.9}, "static_permittivity_11_22_33": {"r²SCAN+rVV10": [21.7, 24.2, 25.7], "r²SCAN": [22.3, 25.2, 26.4], "PBEsol": [23.0, 26.0, 26.6], "LDA": [21.7, 24.5, 25.1], "HSE06": [21.7, 24.3, 25.6]}, "mean_optical_permittivity": {"r²SCAN+rVV10": 5.02, "r²SCAN": 4.98, "PBEsol": 5.47, "LDA": 5.48, "HSE06": 4.65}, "e33_C_per_m2": {"r²SCAN+rVV10": -1.36, "r²SCAN": -1.19, "PBEsol": -1.29, "LDA": -1.51, "HSE06": -1.15}, "e31_C_per_m2": {"r²SCAN+rVV10": -1.61, "r²SCAN": -1.83, "PBEsol": -1.54, "LDA": -1.26, "HSE06": -1.88}, "e32_C_per_m2": {"r²SCAN+rVV10": -1.79, "r²SCAN": -1.75, "PBEsol": -1.71, "LDA": -1.7, "HSE06": -1.69}, "e15_C_per_m2": {"r²SCAN+rVV10": -0.23, "r²SCAN": -0.29, "PBEsol": -0.22, "LDA": -0.14, "HSE06": -0.32}, "e24_C_per_m2": {"r²SCAN+rVV10": 0.61, "r²SCAN": 0.61, "PBEsol": 0.65, "LDA": 0.67, "HSE06": 0.53}, "d33_pm_per_V": {"r²SCAN+rVV10": -2.0, "r²SCAN": -1.3, "PBEsol": -2.0, "LDA": -2.9, "HSE06": -1.2}, "d31_pm_per_V": {"r²SCAN+rVV10": -2.7, "r²SCAN": -4.0, "PBEsol": -2.7, "LDA": -1.2, "HSE06": -4.4}, "d32_pm_per_V": {"r²SCAN+rVV10": -3.6, "r²SCAN": -3.3, "PBEsol": -3.5, "LDA": -3.5, "HSE06": -3.0}, "d15_pm_per_V": {"r²SCAN+rVV10": -2.8, "r²SCAN": -3.7, "PBEsol": -2.8, "LDA": -1.6, "HSE06": -4.2}, "d24_pm_per_V": {"r²SCAN+rVV10": 7.1, "r²SCAN": 7.2, "PBEsol": 8.1, "LDA": 7.9, "HSE06": 6.1}, "d33f_pm_per_V": {"r²SCAN+rVV10": -3.97, "r²SCAN": -3.47, "PBEsol": -3.97, "LDA": -4.49, "HSE06": -3.28}, "C11_C22_C33_GPa": {"r²SCAN+rVV10": [351, 343, 343], "r²SCAN": [330, 343, 345], "PBEsol": [336, 328, 327], "LDA": [369, 342, 337], "HSE06": [325, 353, 350]}, "C23_C13_C12_GPa": {"r²SCAN+rVV10": [112, 99, 126], "r²SCAN": [112, 93, 118], "PBEsol": [108, 99, 123], "LDA": [114, 112, 140], "HSE06": [112, 89, 115]}, "C44_C55_C66_GPa": {"r²SCAN+rVV10": [87, 84, 109], "r²SCAN": [85, 78, 104], "PBEsol": [80, 78, 103], "LDA": [85, 87, 111], "HSE06": [87, 76, 104]}, "Hill_bulk_and_shear_moduli_GPa": {"r²SCAN+rVV10": [190, 101], "r²SCAN": [185, 98], "PBEsol": [183, 95], "LDA": [197, 101], "HSE06": [184, 99]}, "gap_eV": {"r²SCAN+rVV10": 3.26, "r²SCAN": 3.3, "PBEsol": 2.82, "LDA": 2.8, "HSE06": 4.03}, "lattice_constants_A": {"r²SCAN+rVV10": [5.282, 5.029, 5.098], "r²SCAN": [5.299, 5.044, 5.115], "PBEsol": [5.274, 5.026, 5.093], "LDA": [5.228, 4.987, 5.048], "HSE06": [5.291, 5.041, 5.11]}, "what_explains_them_in_r²SCAN+rVV10": {"volume_per_cation_site_A3": 33.86, "density_g_per_cm3": 8.356, "by_element": {"Pb": {"coordination": 5.6, "bond_A": 2.424, "bader_charge_e": 1.36, "mean_born_charge_e": 3.37, "shift_against_O_pm_per_MV_per_cm": 0.94, "shift_against_O_pm_per_percent_of_strain": -2.58}, "Hf": {"coordination": 6.6, "bond_A": 2.126, "bader_charge_e": 2.72, "mean_born_charge_e": 5.25, "shift_against_O_pm_per_MV_per_cm": 0.83, "shift_against_O_pm_per_percent_of_strain": -1.04}, "Zr": {"coordination": 6.5, "bond_A": 2.14, "bader_charge_e": 2.68, "mean_born_charge_e": 5.33, "shift_against_O_pm_per_MV_per_cm": 0.88, "shift_against_O_pm_per_percent_of_strain": -1.02}, "O": {"coordination": 3.3, "bond_A": 2.135, "bader_charge_e": -1.35, "mean_born_charge_e": -2.67}}, "largest_shear_stress_that_the_held_shape_leaves_GPa": 0.3, "anions'_mean_polar_shift_A": 0.283, "vacancies'_and_guest_anions'_sites": [{"what": "anion vacancy", "bonded_sites": ["Hf", "Pb", "Zr"], "nearest_dopant_A": 2.0, "nearest_vacancy_A": 6.9}, {"what": "anion vacancy", "bonded_sites": ["Hf", "Pb", "Zr"], "nearest_dopant_A": 2.0, "nearest_vacancy_A": 6.9}], "effective_polar_frequency_per_cm": 298, "ions'_part_of_the_permittivity_33": {"linear": 20.7, "between fields of ±1 MV/cm": 20.7}, "with_the_ions_clamped": {"e33_C_per_m2": 0.64, "C33_GPa": 410}, "ions'_part_of_e33_C_per_m2": {"linear": -2.0, "between strains of ±0.5%": -2.0}}}, "tetragonal (P4₂/nmc)": {"mean_static_permittivity": {"r²SCAN+rVV10": 28.0, "r²SCAN": 29.2, "PBEsol": 29.7, "LDA": 29.3, "HSE06": 29.2}, "static_permittivity's_principal_values": {"r²SCAN+rVV10": [24.9, 27.7, 31.4], "r²SCAN": [25.5, 29.3, 32.9], "PBEsol": [26.5, 29.3, 33.2], "LDA": [25.7, 27.8, 34.4], "HSE06": [25.6, 28.8, 33.4]}, "mean_optical_permittivity": {"r²SCAN+rVV10": 4.98, "r²SCAN": 4.95, "PBEsol": 5.42, "LDA": 5.43, "HSE06": 4.62}, "Hill_bulk_and_shear_moduli_GPa": {"r²SCAN+rVV10": [206, 77]}, "gap_eV": {"r²SCAN+rVV10": 3.59, "r²SCAN": 3.62, "PBEsol": 3.19, "LDA": 3.16, "HSE06": 4.46}, "lattice_constants_A": {"r²SCAN+rVV10": [5.178, 5.125, 5.116], "r²SCAN": [5.196, 5.138, 5.128], "PBEsol": [5.168, 5.119, 5.111], "LDA": [5.121, 5.075, 5.068], "HSE06": [5.189, 5.131, 5.119]}, "share_of_Hf_and_Zr_with_eight_bonds_of_those_that_vacancies_allow": {"r²SCAN+rVV10": 0.36, "r²SCAN": 0.31, "PBEsol": 0.36, "LDA": 0.36, "HSE06": 0.36}, "what_explains_them_in_r²SCAN+rVV10": {"volume_per_cation_site_A3": 33.94, "density_g_per_cm3": 8.336, "by_element": {"Pb": {"coordination": 6.0, "bond_A": 2.443, "bader_charge_e": 1.4, "mean_born_charge_e": 3.4, "shift_against_O_pm_per_MV_per_cm": 0.95}, "Hf": {"coordination": 6.5, "bond_A": 2.122, "bader_charge_e": 2.73, "mean_born_charge_e": 5.26, "shift_against_O_pm_per_MV_per_cm": 0.94}, "Zr": {"coordination": 6.8, "bond_A": 2.158, "bader_charge_e": 2.69, "mean_born_charge_e": 5.35, "shift_against_O_pm_per_MV_per_cm": 0.94}, "O": {"coordination": 3.4, "bond_A": 2.146, "bader_charge_e": -1.36, "mean_born_charge_e": -2.68}}, "largest_shear_stress_that_the_held_shape_leaves_GPa": 1.1, "anions'_mean_tetragonal_shift_along_a_b_c_A": [0.23, 0.01, 0.08], "vacancies'_and_guest_anions'_sites": [{"what": "anion vacancy", "bonded_sites": ["Hf", "Pb", "Zr", "Zr"], "nearest_dopant_A": 2.1, "nearest_vacancy_A": 5.7}, {"what": "anion vacancy", "bonded_sites": ["Hf", "Pb", "Zr", "Zr"], "nearest_dopant_A": 2.1, "nearest_vacancy_A": 5.7}], "effective_polar_frequency_per_cm": 269, "ions'_part_of_the_permittivity_33": {"linear": 24.1, "between fields of ±1 MV/cm": 24.2}}}, "monoclinic (P2₁/c)": {"mean_static_permittivity": {"r²SCAN+rVV10": 19.8, "r²SCAN": 20.2, "PBEsol": 20.8, "LDA": 19.8, "HSE06": 19.5}, "static_permittivity's_principal_values": {"r²SCAN+rVV10": [16.7, 21.1, 21.8], "r²SCAN": [17.1, 21.6, 22.1], "PBEsol": [17.4, 22.1, 22.9], "LDA": [16.5, 20.9, 21.9], "HSE06": [16.8, 20.7, 21.0]}, "mean_optical_permittivity": {"r²SCAN+rVV10": 4.9, "r²SCAN": 4.85, "PBEsol": 5.31, "LDA": 5.34, "HSE06": 4.51}, "Hill_bulk_and_shear_moduli_GPa": {"r²SCAN+rVV10": [153, 90]}, "gap_eV": {"r²SCAN+rVV10": 3.32, "r²SCAN": 3.32, "PBEsol": 2.87, "LDA": 2.87, "HSE06": 4.02}, "lattice_constants_A": {"r²SCAN+rVV10": [5.27, 5.082, 5.244], "r²SCAN": [5.311, 5.113, 5.244], "PBEsol": [5.284, 5.091, 5.23], "LDA": [5.225, 5.042, 5.195], "HSE06": [5.319, 5.124, 5.226]}, "what_explains_them_in_r²SCAN+rVV10": {"angles_deg": [90.0, 90.0, 98.5], "volume_per_cation_site_A3": 34.73, "density_g_per_cm3": 8.146, "by_element": {"Pb": {"coordination": 5.0, "bond_A": 2.393, "bader_charge_e": 1.37, "mean_born_charge_e": 3.34, "shift_against_O_pm_per_MV_per_cm": 1.24}, "Hf": {"coordination": 6.6, "bond_A": 2.124, "bader_charge_e": 2.71, "mean_born_charge_e": 5.2, "shift_against_O_pm_per_MV_per_cm": 0.55}, "Zr": {"coordination": 6.5, "bond_A": 2.136, "bader_charge_e": 2.67, "mean_born_charge_e": 5.26, "shift_against_O_pm_per_MV_per_cm": 0.58}, "O": {"coordination": 3.3, "bond_A": 2.133, "bader_charge_e": -1.35, "mean_born_charge_e": -2.64}}, "vacancies'_and_guest_anions'_sites": [{"what": "anion vacancy", "bonded_sites": ["Hf", "Pb", "Zr"], "nearest_dopant_A": 2.1, "nearest_vacancy_A": 7.5}, {"what": "anion vacancy", "bonded_sites": ["Hf", "Pb", "Zr"], "nearest_dopant_A": 2.1, "nearest_vacancy_A": 7.5}], "effective_polar_frequency_per_cm": 331, "ions'_part_of_the_permittivity_33": {"linear": 16.1, "between fields of ±1 MV/cm": 16.1}}}}, "changes": {"from": "Hf0.5Zr0.5O2, stress-free", "the polar phase's mean static permittivity": {"r²SCAN+rVV10": 0.9, "r²SCAN": 1.0, "PBEsol": 1.0, "LDA": 1.1, "HSE06": 1.2, "methods_agree_on_the_sign": "yes"}, "the polar phase's e33, in C/m²": {"r²SCAN+rVV10": 0.16, "r²SCAN": 0.18, "PBEsol": 0.15, "LDA": 0.1, "HSE06": 0.2, "methods_agree_on_the_sign": "yes"}, "the polar phase's d33 with its plane clamped, in pm/V": {"r²SCAN+rVV10": -0.09, "r²SCAN": 0.01, "PBEsol": -0.15, "LDA": -0.33, "HSE06": 0.04, "methods_agree_on_the_sign": "too close to tell"}, "the tetragonal phase's mean static permittivity": {"r²SCAN+rVV10": -32.2, "r²SCAN": -48.1, "PBEsol": -33.7, "LDA": -16.9, "HSE06": -33.7, "methods_agree_on_the_sign": "yes"}, "the monoclinic phase's mean static permittivity": {"r²SCAN+rVV10": 1.3, "r²SCAN": 1.4, "PBEsol": 1.4, "LDA": 1.3, "HSE06": 1.4, "methods_agree_on_the_sign": "yes"}}, "r²SCAN+rVV10_structure_of_the_polar_phase": {"cell_A": [[10.565, 0.0, 0.0], [0.0, 10.058, 0.0], [0.0, 0.0, 10.196]], "fractional_positions": {"Pb": "0.0062 0.0279 0.0036; 0.7486 0.5217 0.7483", "Hf": "0.9811 0.9873 0.5018; 0.0191 0.7550 0.2480; 0.9817 0.4918 0.5017; 0.0113 0.2612 0.7453; 0.7326 0.7611 0.4926; 0.7316 0.2575 0.5044; 0.5010 0.7610 0.7393; 0.5155 0.7548 0.2471; 0.4896 0.4885 0.0021; 0.4834 0.4860 0.5004; 0.5160 0.2538 0.7488; 0.2662 0.9860 0.2512; 0.2360 0.7530 0.0005; 0.2297 0.7563 0.4988; 0.2501 0.2609 0.9901", "Zr": "0.0159 0.7562 0.7535; 0.9858 0.4810 0.9988; 0.0112 0.2626 0.2675; 0.7672 0.9828 0.7478; 0.7663 0.9923 0.2510; 0.7453 0.7631 0.0161; 0.7675 0.4896 0.2523; 0.7321 0.2556 0.9988; 0.4862 0.9854 0.9962; 0.4819 0.9903 0.4976; 0.5168 0.2560 0.2511; 0.2588 0.9880 0.7528; 0.2659 0.4904 0.7465; 0.2660 0.4887 0.2472; 0.2335 0.2545 0.4991", "O": "0.8570 0.8365 0.8667; 0.8810 0.8461 0.6208; 0.8678 0.8533 0.3744; 0.8848 0.8479 0.1291; 0.9535 0.5827 0.8226; 0.8174 0.5907 0.5397; 0.9393 0.5820 0.3117; 0.8168 0.5815 0.0626; 0.8798 0.3303 0.8845; 0.8793 0.3567 0.6265; 0.8664 0.3514 0.3811; 0.8860 0.3477 0.1319; 0.9343 0.0800 0.7881; 0.8107 0.0820 0.5593; 0.9359 0.0860 0.3163; 0.8012 0.0871 0.0729; 0.6139 0.8618 0.8739; 0.6281 0.8892 0.6248; 0.6130 0.8906 0.3737; 0.6332 0.8933 0.1267; 0.5705 0.6539 0.5731; 0.6854 0.6628 0.3107; 0.5723 0.6552 0.0683; 0.6058 0.3745 0.8834; 0.6237 0.3855 0.6232; 0.6180 0.3943 0.3769; 0.6351 0.3913 0.1277; 0.6761 0.1437 0.8227; 0.5648 0.1544 0.5703; 0.6821 0.1592 0.3234; 0.5567 0.1542 0.0732; 0.3643 0.8521 0.8722; 0.3767 0.8542 0.6220; 0.3649 0.8493 0.3729; 0.3889 0.8531 0.1214; 0.4518 0.5874 0.8198; 0.3219 0.5914 0.5706; 0.4350 0.5852 0.3171; 0.3197 0.5834 0.0676; 0.3689 0.3567 0.8703; 0.3813 0.3508 0.6231; 0.3656 0.3539 0.3730; 0.3868 0.3522 0.1216; 0.4272 0.0879 0.8216; 0.3127 0.0869 0.5705; 0.4308 0.0875 0.3201; 0.3018 0.0842 0.0676; 0.1190 0.8843 0.8777; 0.1297 0.8940 0.6247; 0.1149 0.8912 0.3777; 0.1472 0.8735 0.1356; 0.1944 0.6592 0.8178; 0.0696 0.6557 0.5710; 0.1858 0.6543 0.3243; 0.0753 0.6434 0.0759; 0.1246 0.3908 0.8754; 0.1325 0.3918 0.6256; 0.1171 0.3962 0.3768; 0.1337 0.3580 0.1228; 0.1762 0.1552 0.8264; 0.0620 0.1622 0.5599; 0.1806 0.1550 0.3149"}}, "notes_on_the_results": {"doubts": ["In every method the tetragonal cell has distorted with the cell's own period, and only 31 to 36% of the Hf and Zr that could have eight bonds keep them. That can halve its permittivity."]}, "run_times": ["one phase's search with PET-MAD, and its r²SCAN+rVV10 relaxations in our DFT code, 6 runs (94 atoms): 511 to 4,726 s each on 8 vCPUs (AMD EPYC).", "r²SCAN+rVV10 relaxations and responses to fields and strains, for 3 phases, in our DFT code (94 atoms): 8,315 s on 16 vCPUs (Intel Xeon).", "the phases relaxed again in r²SCAN, in our DFT code, with steps from PET-MAD (94 atoms): 245 s on 8 vCPUs (AMD EPYC).", "r²SCAN relaxations and responses to fields and strains, for 3 phases, in our DFT code (94 atoms): 2,222 s on 16 vCPUs (AMD EPYC).", "the phases relaxed again in PBEsol, in our DFT code, with steps from PET-MAD (94 atoms): 154 s on 8 vCPUs (AMD EPYC).", "PBEsol relaxations and responses to fields and strains, for 3 phases, in our DFT code (94 atoms): 1,420 s on 16 vCPUs (AMD EPYC).", "the phases relaxed again in LDA, in our DFT code, with steps from PET-MAD (94 atoms): 151 s on 8 vCPUs (AMD EPYC).", "LDA relaxations and responses to fields and strains, for 3 phases, in our DFT code (94 atoms): 1,622 s on 16 vCPUs (Intel Xeon).", "HSE06 relaxations and responses to fields and strains, for 3 phases, in our DFT code (94 atoms): 477 s on one H200."]}